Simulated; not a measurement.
{"formula": "Y2Pt", "space_group": "C2/m", "property": "magnetic ground state among collinear orders", "method": {"name": "r²SCAN", "program": "dft", "known_error": "On metals with no moment on V to Ni or in an f shell in our tests, it told rightly whether a magnet has a net moment or is an antiferromagnet in 4 of 7, gave moments to 7 of 18 that have no magnetic order, and made weak magnets' moments several times too large. Its competing phases and elements may have used any of our builds. Put on one zero, their energies agreed within 0.13 meV per atom in nine of ten, but about one magnetic run in fifty ended in another state."}, "notes": ["The moments are spins alone, and a site's is that within a sphere whose radius is about 0.4 of its atom's shortest bond.", "A label such as Y1 counts that element's sites, in the structure's order.", "The values leave out spin–orbit coupling."], "caution": "Some of these results are doubtful; see the notes after them.", "values": {"magnetic_order": "antiferromagnetic", "kind_of_order_is_decided_in_this_method": false, "net_moment_μB_per_formula_unit": 0.0, "site_moments_μB": {"Y1": [0.1, -0.1], "Y2": [0.07, -0.07]}, "list_of_orders": [{"order": "the ground state's order", "energy_meV_per_magnetic_atom": -3.0}, {"order": "parallel spins", "energy_meV_per_magnetic_atom": 0}, {"order": "no moments", "energy_meV_per_magnetic_atom": 16.0}]}, "structure": {"cell": {"a": 12.502, "b": 3.779, "c": 8.124, "beta": 124.67}, "sites": [["Y", "4i", 0.0863, 0, 0.3876], ["Y", "4i", 0.3354, 0, 0.9257], ["Pt", "4i", 0.3687, 0, 0.3061]], "relaxed_in": "r²SCAN", "starting_structure": "a calculated one from the Alexandria database"}, "ground_state": {"method": "r²SCAN", "program": "dft", "energy_above_hull_meV_per_atom": 44}, "notes_on_the_results": {"notes": ["By their coarse meshes of k-points, the list's energies can be several meV off.", "The crystal lies 44 meV per atom above another structure of this formula, one from the Materials Project in space group Pnma.", "The magnetic order is undecided, since the lowest states are too close to rank with confidence. One of them has a net moment of 0.5 μB per formula unit, and the values are for another. Spins are opposed in all of the Y1–Y1 pairs at 3.53 Å and in all of the Y2–Y2 pairs at 3.54 Å. Only some starts reach its moments, and DFT often gives such a metal moments that the real one lacks, so this one's may not be real.", "This is the lowest state found from seven collinear starts. The list's distances and energies, per Y, are from rougher runs with fewer k-points, on the structure relaxed from parallel spins. With the two compared states relaxed and with the full k-points, this state lies 2.3 meV per Y below parallel spins. Most of the moment lies outside the spheres of the atoms that count as magnetic, so these energies aren't couplings between those atoms' spins."]}}